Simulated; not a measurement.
{"formula": "InUI6", "space_group": "C2/m", "property": "one free layer's structure and bands, and the energy to peel it off the crystal", "method": {"name": "r²SCAN+rVV10", "program": "dft", "known_error": "Layers with moments or a Hubbard U are all but untested against measurement, and in our tests of r²SCAN+rVV10 on others its exfoliation energies lay within the wide scatter of measurements for three crystals and 35% under the one measurement for a fourth, and of gapless layers only graphene has been compared, whose work function it put 0.3 eV too low."}, "notes": ["The layer's values leave out spin–orbit coupling.", "The free layer keeps the order of spins that it has within the crystal, and no other was tried.", "Without a Hubbard U, r²SCAN can turn an insulating oxide or halide with moments into a metal, so the real layer may have a gap.", "With f moments and little or no gap, the free layer can settle with other f orbitals filled than the crystal has, which isn't checked directly, and which probably made an exfoliation energy about 75% too large in one test.", "The shortest contact between the crystal's layers is I–I.", "The layer was relaxed with about 14 Å of vacuum between its images, keeping its symmetry, and wasn't tested for distortions or unstable vibrations. Its cell is converged to about 0.3% by its stress, with any steps made between relaxations in fixed cells.", "The space group and the ground state are the bulk crystal's, as are the sizes of the errors in the later notes, though their warnings about the method hold for the layer too.", "The remaining notes are on the crystal's structure and ground state.", "A partly filled 5f shell has several states in r²SCAN, and a calculation can end in one that is up to 0.1 eV per atom above the lowest, with another gap and another ranking of the magnetic orders.", "The ground state's moments on uranium are the spins alone, without the orbital moments that spin–orbit coupling brings. The real moments on uranium, and their order, may be quite different, or they may vanish.", "r²SCAN+rVV10 can give a metal moments that are too large, or that the real one lacks, and can choose the wrong order."], "caution": "Some of these results are doubtful; see the notes after them.", "values": {"exfoliation_energy_meV_per_Å2": 13.5, "exfoliation_energy_meV_per_atom": 89, "layer_band_gap_eV": 0.0, "layer_work_function_eV": 5.12, "layer_magnetic_order": "ferromagnetic", "layer_net_moment_μB_per_formula_unit": 2.99, "layer_thickness_between_outermost_nuclei_Å": 4.17, "layer_strain_when_freed_percent": {"least": -0.3, "greatest": 1.0}, "layer_spacing_in_the_crystal_Å": 6.34, "shortest_contact_between_layers_Å": 4.23}, "structure": {"free_layer": {"layer_group_in_its_standard_setting": "cmmm", "cell": {"a": 7.464, "b": 7.464, "gamma": 107.8}, "columns": ["element", "x", "y", "height_Å", "moment_within_its_sphere_μB"], "atoms": [["In", 0.0, 0.0, 0.0, 0.1], ["U", 0.5, 0.5, 0.0, 2.6], ["I", 0.238, 0.238, -2.086, 0.0], ["I", 0.762, 0.762, -2.086, 0.0], ["I", 0.2486, 0.7514, 0.0, -0.02], ["I", 0.7514, 0.2486, 0.0, -0.02], ["I", 0.238, 0.238, 2.086, 0.0], ["I", 0.762, 0.762, 2.086, 0.0]], "relaxed_in": "r²SCAN+rVV10"}, "bulk_crystal": {"cell": {"a": 7.458, "b": 12.674, "c": 7.446, "beta": 108.46}, "sites": [["In", "2a", 0, 0, 0], ["U", "2d", 0, 0.5, 0.5], ["I", "4i", 0.2486, 0, 0.7501], ["I", "8j", 0.2658, 0.3337, 0.759]], "relaxed_in": "r²SCAN+rVV10", "starting_structure": "a calculated one from the Alexandria database"}}, "ground_state": {"method": "r²SCAN+rVV10", "program": "dft", "energy_above_hull_meV_per_atom": 89, "magnetic_order": "ferromagnetic", "kind_of_order_is_decided_in_this_method": false}, "notes_on_the_results": {"notes": ["Those differ slightly, which adds to the error of any difference between the runs, and can by itself fail a check.", "The layer's bands touch or nearly do, so in this method any gap is under 0.05 eV.", "The remaining notes are on the crystal's structure and ground state.", "The crystal's relaxation moved far from the starting structure.", "The magnetic order is undecided, since the lowest states are too close to rank with confidence.", "r²SCAN puts the filled 5f levels of uranium too high and the empty ones too low, which can close a gap, and then makes its magnetic order unreliable. Such salts are usually insulators, so the real crystal may well have a gap."]}, "run_times": {"this_property": ["r²SCAN+rVV10 single point, 5 runs (8 atoms, 704 k-points, spin-polarised): 2.5 to 3.0 min each on 16 vCPUs (AMD EPYC), summing to 14 min.", "r²SCAN+rVV10 single point, 2 runs (8 atoms, 64 k-points, spin-polarised, cell with vacuum): 55 s to 1.8 min each on 16 vCPUs (AMD EPYC).", "r²SCAN+rVV10 relaxation in a fixed cell, 5 runs (8 atoms, 64 k-points, spin-polarised, cell with vacuum): from 2.2 min (3 steps) to 6.1 min (4 steps) on 16 vCPUs, summing to 18 min.", "r²SCAN+rVV10 single point with band energies, 2 runs (8 atoms, 64 k-points, spin-polarised, cell with vacuum): 55 s (bands at 24 k-points) and 68 s (bands at 70 k-points) on 16 vCPUs (AMD EPYC).", "Together these used 9.8 vCPU-hours."]}}